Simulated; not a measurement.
{"formula": "BaMgAg", "space_group": "Pnma", "property": "optical response and colour of a metal", "method": {"name": "r²SCAN", "program": "dft", "known_error": "In our tests on 21 metals, its reflectance near 633 nm missed the measured one by 4 percentage points in the median, but by 19 to 28 in copper, TiN and AuAl₂, and in an earlier test by 38 in VN."}, "notes": ["The spectrum is that of independent particles, without local fields or spin–orbit coupling. The free electrons' damping isn't calculated, but taken as 0.1 eV. The transitions between bands are smeared by 0.1 eV, and their lifetimes, which would smooth peaks and dips, are left out.", "A reflectance is a flat surface's at normal incidence, and the colour is that of its mirror reflection in daylight. They and ε are means over polarisations. The film is free-standing and has that mean ε, and the sunlight is AM1.5G. The sphere is far smaller than the wavelength, and a value for a range is a mean over photon energy. The dip is the lowest clear local minimum from 390 to 750 nm, and its place is only rough.", "r²SCAN puts the filled d bands of Ag too high, so any transitions from them begin too low, in a true metal by some tenths of an eV.", "The lowest plasmon is taken as the first energy at which ε₁ rises through zero with an ε₂ under 2, or under 5 if that zero is sharp. The strongest peak of energy loss can lie far higher. Over 8 eV ε₁ often grazes zero, so the plasmon can be many eV wide, and another zero could have counted. Its energy hasn't been tested against measurement."], "structure": {"cell": {"a": 8.18, "b": 4.799, "c": 9.451}, "sites": [["Ba", "4c", 0.0383, 0.25, 0.1799], ["Mg", "4c", 0.1303, 0.25, 0.5549], ["Ag", "4c", 0.2817, 0.25, 0.885]], "relaxed_in": "r²SCAN", "starting_structure": "a calculated one from the Open Quantum Materials Database"}, "values": {"unscreened_plasma_energy_of_free_electrons_eV": 3.15, "least_unscreened_plasma_energy_over_polarisations_eV": 2.43, "polarisation_of_plasmon_and_onset": "along b", "lowest_plasmon_eV": 8.25, "interband_onset_eV": null, "reflectance_percent": {"450 nm": 52, "550 nm": 63, "633 nm": 64, "650 nm": 65}, "permittivity_at_633_nm": {"ε1": -9.0, "ε2": 12}, "dip_in_reflectance": {"wavelength_nm": 460, "reflectance_percent": 52}, "interband_ε2": {"0.5 eV": 68, "0.75 eV": 44, "1 eV": 38, "1.25 eV": 25, "1.5 eV": 16, "2 eV": 11, "3 eV": 6.4, "5 eV": 2.9}, "plasmonic_quality_−ε1/ε2_at_633_nm": 0.76, "colour_CIELAB": {"L*": 83, "a*": -1, "b*": 8, "C*": 8}, "sunlight_absorbed_by_an_opaque_piece_percent": 35, "daylight_through_a_10_nm_film_percent": 40, "width_of_hyperbolic_range_eV": 0.0, "absorption_of_a_small_sphere_in_water_um2_per_um3": {"400 to 700 nm": 32, "700 to 1350 nm": 5.9}, "mean_interband_ε2_from_800_to_2500_nm": 36}, "ground_state": {"method": "r²SCAN", "program": "dft", "energy_above_hull_meV_per_atom": 17, "magnetic_order": "none"}, "notes_on_the_results": {"notes": ["The free electrons' plasma energy is 3.15 eV (2.9 along a, 3.9 along b and 2.4 along c). The plasmon is given for light polarised along b, where the crystal conducts best. With the transitions between bands, the lowest plasmon lies at 8.25 eV, where that polarisation's ε₁ rises through zero and ε₂, with the free electrons' part, is 0.87.", "For light polarised along b, the ε₂ of the transitions between bands is already over 1 at 0.3 eV, the lowest energy that is looked at, so no onset is given. A clear window, in which it stays under 1 just above the plasmon, is looked for only where the plasmon lies under 5 eV.", "At 633 nm, by axis, ε is −6.3 + 13i along a, −8.6 + 9.1i along b and −12 + 13i along c. Depending on the polarisation, it reflects 58% along a, 66% along b and 69% along c, a contrast of 11 points.", "Between 0.5 and 5 eV, a small sphere of it in water absorbs with its most prominent peak at 4.11 eV, where its cross-section for each volume is 113 μm² per μm³ and ε is −3.0 + 2.9i for the polarisation that absorbs most. The sphere's plasmon needs ε₁ near −3.5 and a small ε₂.", "From 0.3 eV, the lowest energy that is looked at, to 0.49 eV, ε₁ is negative for one polarisation and positive for another. But to count as hyperbolic it has to be larger in size than ε₂ in both, and no such range is 0.05 eV wide. Within that stretch it comes nearest at 0.35 eV, where ε is −49 + 91i along a, −126 + 136i along b and 9.9 + 115i along c."]}, "run_times": {"this_property": ["r²SCAN single point with independent-particle optics (12 atoms, 168 k-points, 84-point k-mesh for the optics, 200 bands, k·p interpolation between the k-points): 3.2 min on 4 vCPUs (Intel Xeon)."]}}